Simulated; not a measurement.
{"formula": "Ba3As2P4O16", "space_group": "C2/c", "property": "point defect", "of": {"defect": "Cl on O's site", "site": ["O", "8f", 0.0838, 0.07, 0.072]}, "method": {"name": "r²SCAN supercell at one k-point, searched from several starting structures in PBEsol, relaxed in VASP, given its energies by single points in our DFT code, corrected for its size, and set against HSE06's band edges", "program": "VASP 6.6.1 for the supercells' structures, with our DFT code for their energies, our DFT code for the band edges and the permittivity, and pydefect 0.10.1 for the correction", "known_error": "Twenty donors' levels were 0.15 eV from measured ones on average, but the seven deeper than 0.1 eV were 0.4 off and the worst 1.4; formation energies were 0.5 eV off for Schottky and Frenkel pairs, nearly all in halides, and a like calculation of neutral oxygen vacancies was 0.8 eV off. All those tests but the oxygen vacancies' had VASP's energies for the supercells, and not our DFT code's. The cells weren't relaxed again in our DFT code, which would usually change the energies only slightly."}, "notes": ["The remaining notes are on the crystal's structure and ground state.", "The gap in r²SCAN is typically 20 to 30% too narrow, by our tests."], "caution": "Some of these results are doubtful; see the notes after them.", "structure": {"cell": {"a": 20.761, "b": 8.51, "c": 8.934, "beta": 107.73}, "sites": [["Ba", "4e", 0, 0.0321, 0.25], ["Ba", "8f", 0.2125, 0.0695, 0.7742], ["As", "8f", 0.0946, 0.4818, 0.6779], ["P", "8f", 0.1185, 0.2011, 0.0099], ["P", "8f", 0.1413, 0.3057, 0.4436], ["O", "8f", 0.0657, 0.2972, 0.3834], ["O", "8f", 0.0838, 0.07, 0.072], ["O", "8f", 0.0844, 0.3641, 0.0389], ["O", "8f", 0.1027, 0.1924, 0.8319], ["O", "8f", 0.163, 0.381, 0.6169], ["O", "8f", 0.1647, 0.4337, 0.339], ["O", "8f", 0.1823, 0.1588, 0.4561], ["O", "8f", 0.1945, 0.2054, 0.0928]], "relaxed_in": "r²SCAN", "starting_structure": "a guess, made by putting other elements into another crystal's structure, and relaxing or resizing it with learned potentials"}, "values": {"host_band_gap_eV": 6.17, "stable_charges": [1], "further_charges_may_be_stable": true, "transition_levels": [], "formation_energy_with_fermi_level_at_valence_band_top_eV": {"+1": -1.16}, "formation_energy_with_fermi_level_in_mid_gap_eV": 1.93, "growth_for_these_energies": {"favours_the_defect": "most", "chemical_potentials_from_elements_at_0_K_eV": {"Cl": -1.31, "O": -2.11}, "in_equilibrium_with": ["elemental As", "solid As₂O₃ from the Materials Project", "solid AsPO₄ from the Materials Project", "solid Ba₃P₃O₁₀Cl from the Materials Project"]}}, "ground_state": {"method": "r²SCAN", "program": "our DFT code", "energy_above_hull_meV_per_atom": 0, "magnetic_order": "none"}, "notes_on_the_results": {"notes": ["Charges from +1 to −1 were calculated, in a supercell of 100 atoms whose images lie 11.2 Å apart. There, at one mean-value k-point, away from Γ, VASP relaxed 13 defect structures with PBEsol, and then, with r²SCAN, the best at each charge that the defect held. A relaxation stops, often at its first step in the second functional, once it is predicted to gain under 4 meV more in the first or 8 meV in the second, and that gain is counted. One that runs out of steps may have up to 50 meV left. The size correction (after Kumagai and Oba) uses a static permittivity of 7.0 to 10.0 by axis. Of three sites it is on the one that is lowest at a charge of +1, by 0.74 and 0.86 eV in PBEsol. Its other charges were started only there, and on another site its levels may differ. Of the eight sites that O has, only three were calculated.", "Aligned by the mean electrostatic potential, HSE06's valence-band top lies 0.79 eV below r²SCAN's, and its conduction-band bottom 0.40 eV above r²SCAN's, whose gap is 4.98 eV with the supercell's settings. Unless it is said below, a deep level stays put while those edges move, so its depth changes by that edge's shift.", "The formation energies and levels are from single points in our DFT code with r²SCAN, at the same k-point, on the structures that VASP relaxed: the perfect cell's and the defect's at charges of +1, 0 and −1. The elements' energies are our DFT code's too, as the chemical potentials are. The structures, the spins, the orbitals that decide which states count and the relaxation that follows a capture are VASP's. So are r²SCAN's own gap and band edges above.", "At a charge of +1, it has 1 P at 2.08 Å and 1 Ba at 3.00 Å, where O had 1 P at 1.52 Å and 1 Ba at 2.71 Å, and lies 0.3 Å off the site. At a charge of −1, it has 7 O at 2.83 to 3.33 Å, 3 Ba at 2.86 to 2.96 Å and 2 P at 3.17 to 3.34 Å, where O had 1 P at 1.52 Å, 5 O at 2.52 to 3.53 Å and 3 Ba at 2.71 to 3.00 Å, and lies 0.7 Å off the site, and one P atom has moved 1.1 Å away from the defect's site.", "The following capture's numbers are only for information, and aren't settled, since the energy of one of its two charges isn't. At a charge of −1 the defect can capture a hole from the valence-band top, which frees 4.00 eV. The atoms then move, by 10.2 amu^½ Å in mass-weighted distance, and give 1.98 eV to phonons, so the emission peaks at 2.02 eV. Of that relaxation, 0.35 eV is the correction for the cell's size, mostly for the ions' polarisation beyond it. The motion and its forces are only those within the cell. By the forces that set off that motion, the phonons' mean energy is 52 meV, and so the Huang–Rhys factor is 38. That makes the band 0.75 eV wide at half its height in the cold, and 0.86 eV at 300 K. The two states' parabolas cross 0.51 eV up, which is the classical barrier to capture without light. Any error in HSE06's gap passes into these energies. This capture is at the level (0/−1), 4.00 eV above the valence-band top and 2.17 eV below the conduction-band bottom. That isn't among the levels above, since the state at a charge of 0 misses being stable by 0.17 eV where it comes nearest. In that state, with one unpaired electron and 77% of the atoms' spin on one As, it has 1 P at 2.10 Å and 1 Ba at 2.98 Å, where O had 1 P at 1.52 Å and 1 Ba at 2.71 Å, and lies 0.3 Å off the site.", "At a charge of −1 at least one starting structure didn't settle, or rearranged the whole cell, and is left out.", "At a charge of −1, but for the move of the conduction-band bottom to HSE06's, electrons are bound hardly more deeply than in the perfect crystal, if at all, and may lie on the host. So that charge isn't counted. Whether a charge more negative than +1 is stable isn't known, since that turns on an energy that this method can't give.", "These numbers aren't settled, and are only for information. With the Fermi level at the valence-band top, the formation energy came out at 3.18 eV at a charge of 0 and 7.17 eV at −1. Counted from the valence-band top, the runs put the level (+1/−1) at 4.17 eV.", "Cl₂ and O₂ are taken as no richer than at 1000 K and 1 bar, and all else is at 0 K. With the Fermi level less than 1.16 eV above the valence-band top its energy is below zero, so it would form until it had pushed the Fermi level back. The supercell's shape and volume were held, and the strain around this Cl reaches its images, so the formation energies may be too high or too low.", "Only the nearest neighbours are listed, so longer bonds may be left out. HSE06 often makes so wide a gap too narrow, by a few tenths of an eV or, in the widest, by over 2 eV, so levels may lie further from one edge or both than is given, and one just inside the true gap may be missed. The edges' error also passes into the formation energies of charged states, and of those with a shallow or localised carrier."]}, "run_times": {"this_property": ["Our DFT code, r²SCAN single point (50 atoms, 15 k-points): 16 s on 16 vCPUs (Intel Xeon).", "Our DFT code, HSE06 single point with band energies (50 atoms, 9 k-points, bands at 3 k-points): 8.6 min on 16 vCPUs (Intel Xeon).", "Our DFT code, r²SCAN single point with band energies (50 atoms, 36 k-points, bands at 4 k-points): 11 s on 16 vCPUs (AMD EPYC).", "Our DFT code, r²SCAN DFPT Γ-point phonons, permittivity and Born charges with their ground state (50 atoms, 15 k-points, further k-points of its own for the field's response): 4.7 min on 16 vCPUs (Intel Xeon).", "pydefect, finite-size charge corrections, 13 runs: 2 to 3 s each on 4 vCPUs (AMD EPYC), summing to 28 s.", "Our DFT code, r²SCAN single point, 4 runs (100 atoms, 1 k-point): from 71 s to 2.5 min (spin-polarised) on 4 vCPUs (Intel Xeon), summing to 6.7 min.", "Its runs, timed or not, include those on the perfect crystal, and any on an element, but not those behind its hull of competing phases."]}}